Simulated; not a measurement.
{"formula": "AgSbOS", "space_group": "P2_1", "property": "effective masses", "method": {"name": "r²SCAN without spin–orbit coupling or phonons, as the bare bands' conductivity masses, averaged over each edge's carriers at 300 K", "program": "The DFT code and BoltzTraP2 26.3.1"}, "notes": ["A carrier's mass is the harmonic mean over directions.", "The distance to the next band is the least at one k-point, among the states within 0.1 eV of the edge.", "Values are capped at 50 mₑ. A heavier mass is only rough, and the interpolation's noise can make it far too light.", "Coordinates of k are in the reciprocal axes of the conventional cell.", "The remaining notes are on the crystal's structure and ground state.", "r²SCAN puts Cu's and Ag's filled d levels too high, so such a compound's gap is typically 0.6 to 1.1 eV too narrow, and can close."], "caution": "Some of these results are doubtful; see the notes after them.", "values": {"electron_mass_mₑ": 0.51, "electron_masses_by_direction_mₑ": {"at 24° from the normal to the bc plane": 0.42, "along b": 0.44, "at 2° from [10−1]": 0.79}, "electron_density_of_states_mass_mₑ": 0.51, "effective_density_of_conduction_states_at_300_K_per_cm3": 9.2e+18, "conduction_bottom_at": "zone-boundary point k = (0, 0, 0.5)", "distance_to_the_next_conduction_band_eV": 0.37, "hole_mass_mₑ": 0.64, "hole_masses_by_direction_mₑ": {"along a": 0.41, "along b": 0.45, "normal to the ab plane": "over 50"}, "hole_density_of_states_mass_mₑ": 2.1, "effective_density_of_valence_states_at_300_K_per_cm3": 7.4e+19, "valence_top_at": "zone-boundary point k = (0.5, 0.5, 0)", "distance_to_the_next_valence_band_eV": 0.0}, "structure": {"cell": {"a": 5.421, "b": 5.346, "c": 12.207, "beta": 102.36}, "sites": [["Ag", "2a", 0.0095, 0.0693, 0.1691], ["Ag", "2a", 0.3005, 0, -0.0082], ["Sb", "2a", -0.0771, 0.5734, 0.5668], ["Sb", "2a", 0.4124, 0.111, 0.7134], ["O", "2a", 0.1897, -0.1684, 0.5623], ["O", "2a", 0.2198, 0.3116, 0.5789], ["S", "2a", 0.057, 0.0563, 0.8062], ["S", "2a", 0.4997, 0.0298, 0.1831]], "relaxed_in": "r²SCAN", "starting_structure": "a calculated one from the Open Quantum Materials Database"}, "ground_state": {"method": "r²SCAN", "program": "dft", "energy_above_hull_meV_per_atom": 93, "magnetic_order": "none"}, "notes_on_the_results": {"notes": ["Holes, whose edge lies at the zone-boundary point k = (0.5, 0.5, 0): 0.41 mₑ along a, 0.45 along b and 940 normal to the ab plane, with a harmonic mean of 0.64. Their density-of-states mass, with all bands and valleys, is 2.06 mₑ. Two bands meet at the edge, to within 5 meV.", "The gap of these bands, 0.80 eV, is well under HSE06's with spin–orbit coupling, 1.39, so their edges may be other states than the real ones, or have other shapes.", "The remaining notes are on the crystal's structure and ground state.", "The crystal's relaxation moved far from the starting structure."], "on_the_method": {"known_error": "These bands' gap is far from HSE06's, which our tests don't cover, and a light band's mass can then be off by a factor of two or more."}}, "run_times": {"this_property": ["r²SCAN single point with band energies, 6 runs (16 atoms, 72 k-points): from 33 s (bands at 52 k-points) to 77 s (bands at 255 k-points) on 16 vCPUs (Intel Xeon), summing to 6.2 min.", "BoltzTraP2, band interpolation and Boltzmann transport (16 atoms, 4 bands, 723 irreducible k-points): 23 s on 4 vCPUs (Intel Xeon).", "Together these used 1.7 vCPU-hours."]}}